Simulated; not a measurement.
{"formula": "C12H8CdI2N2", "space_group": "C2/c", "property": "orbital make-up of the electronic states", "method": {"name": "r²SCAN+rVV10, with Löwdin's projections of the states", "program": "our DFT code", "known_error": "In our tests on 61 crystals, our DFT code and VASP agreed within 0.05 eV on a centre and 1 point on a share nine times in ten, but another choice of orbitals often changes a share by 10 to 60% of itself, and typically moves a centre by 0.1 eV, or by 0.3 for an early metal's d and 0.7 for a metal's p."}, "notes": ["Our DFT code projects the states on free atoms' orbitals, made orthogonal by Löwdin's method, and our own script averages over energy, so counts and shares are approximate.", "A shell's centre is the mean energy of the middle 80% of its filled states, over all its element's atoms, and its marks are the means around their 10% and 90% points. Its count includes its share of the bonds, so a formally empty shell has one too.", "In our tests against measurement (in arXiv:1505.05245 and arXiv:2007.11150), r²SCAN put the d states of Zn and Cd 1.6 to 3.2 eV too high.", "Energies are from the valence-band top, and states are counted down to −12 eV, or −17 for Cd 4d. A shell may have gaps between its marks, so its centre is a mean and needn't be a level. Weight in a distant band can pull a mark far out, and the centre too.", "The shares of the highest filled and the lowest empty state are means over any states that are degenerate with them. Those within 0.3 eV can differ, since a flatter band nearby can outweigh that state.", "The rest of the states lies in shells that aren't named, such as most elements' outer s, or in no orbital, as between the atoms. Most metals' empty p shells aren't projected on, so their neighbours' counts and shares take in part of that weight.", "These states are calculated without spin–orbit coupling, which would split I 5p.", "The remaining notes are on the crystal's structure and ground state.", "The gap in r²SCAN+rVV10 is typically 20 to 30% too narrow, by our tests.", "With spin–orbit coupling a gap in r²SCAN+rVV10 is usually too narrow, so it needn't be nearer the real one than the gap without."], "caution": "Some of these results are doubtful; see the notes after them.", "structure": {"cell": {"a": 16.298, "b": 11.088, "c": 7.598, "beta": 104.1}, "sites": [["N", "8f", 0.0722, 0.2444, 0.3888], ["H", "8f", 0.0675, 0.1682, 0.8654], ["H", "8f", 0.1656, 0.3325, 0.5728], ["H", "8f", 0.1853, 0.0541, 0.0671], ["H", "8f", 0.2439, 0.144, 0.6936], ["Cd", "4e", 0, 0.4182, 0.25], ["C", "8f", 0.0373, 0.0839, 0.8138], ["C", "8f", 0.0387, 0.138, 0.3204], ["C", "8f", 0.0769, 0.0264, 0.3839], ["C", "8f", 0.1426, 0.2446, 0.5199], ["C", "8f", 0.1534, 0.0297, 0.5181], ["C", "8f", 0.186, 0.1389, 0.5874], ["I", "8f", 0.1136, 0.4116, 0.9819]], "relaxed_in": "r²SCAN+rVV10", "starting_structure": "a measured one from the Crystallography Open Database"}, "values": {"filled_shells": {"N 2p": {"electrons_per_atom": 3.6, "centre_eV": -4.67, "lower_mark_eV": -10.0, "upper_mark_eV": -1.4}, "H 1s": {"electrons_per_atom": 0.7, "centre_eV": -6.14, "lower_mark_eV": -10.3, "upper_mark_eV": -3.5}, "Cd 4d": {"electrons_per_atom": 10.0, "centre_eV": -7.17, "lower_mark_eV": -7.5, "upper_mark_eV": -6.7}, "C 2p": {"electrons_per_atom": 2.7, "centre_eV": -5.27, "lower_mark_eV": -9.9, "upper_mark_eV": -1.5}, "I 5p": {"electrons_per_atom": 5.6, "centre_eV": -0.88, "lower_mark_eV": -2.4, "upper_mark_eV": -0.2}}, "shares_within_0.3_eV_of_the_valence_band_top_percent": {"I 5p": 89, "C 2p": 5, "N 2p": 3, "Cd 4d": 2, "the rest": 2}, "shares_within_0.3_eV_of_the_conduction_band_bottom_percent": {"C 2p": 71, "N 2p": 24, "I 5p": 1, "the rest": 4}, "shares_of_the_highest_filled_state_percent": {"I 5p": 92, "N 2p": 3, "C 2p": 2, "Cd 4d": 2, "the rest": 1}, "shares_of_the_lowest_empty_state_percent": {"C 2p": 67, "N 2p": 28, "the rest": 5}}, "ground_state": {"method": "r²SCAN+rVV10", "program": "our DFT code", "energy_above_hull_meV_per_atom": 177, "magnetic_order": "none"}, "notes_on_the_results": {"notes": ["What a shell has below the lowest energy that is counted, as in the 2s bands of N, O and F, is left out, so its count can be short. That limit may run through a band here, so the marks and centres of N 2p and H 1s may depend on it."]}, "run_times": {"this_property": ["Our DFT code, r²SCAN+rVV10 single point with density of states (50 atoms, 36 k-points, 288-point k-mesh for the density of states): 90 s on 16 vCPUs (AMD EPYC)."]}}